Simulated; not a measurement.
{"formula": "MgNH", "space_group": "P6/m", "property": "lattice thermal conductivity", "of": {"temperature_K": 300}, "method": {"name": "the phonons' Boltzmann equation with three-phonon, four-phonon and isotope scattering, and wave-like tunnelling between branches, on forces from r²SCAN", "program": "The DFT code, phono3py 4.13 and FourPhonon 1.3, with our own scripts for the force constants", "known_error": "In our tests near 300 K, some in PBEsol, crystals that were too anharmonic for this method or had imaginary modes came out at 0.3 to 4 times the measured value."}, "notes": ["An element's sites are numbered in the order in which the structure lists them.", "Wavevectors q are in the reciprocal axes of the conventional cell.", "The remaining notes are on the crystal's structure and ground state.", "A real form can lie above another if it is made at high pressure or temperature. DFT can also misrank two forms, as r²SCAN puts rutile above anatase, and hcp Co above bcc.", "The gap in r²SCAN is typically 20 to 30% too narrow, by our tests."], "caution": "Some of these results are doubtful; see the notes after them.", "structure": {"cell": {"a": 11.551, "c": 3.683}, "sites": [["Mg", "6j", 0.0709, 0.4269, 0], ["Mg", "6k", 0.1342, 0.7181, 0.5], ["N", "6j", 0.1376, 0.632, 0], ["N", "6k", 0.0756, 0.3459, 0.5], ["H", "6j", 0.2377, 0.6649, 0], ["H", "6k", 0.0571, 0.2493, 0.5]], "relaxed_in": "r²SCAN", "starting_structure": "a measured one from the Crystallography Open Database"}, "values": {"conductivity_W_per_m_K": null}, "ground_state": {"method": "r²SCAN", "program": "dft", "energy_above_hull_meV_per_atom": 6, "magnetic_order": "none"}, "notes_on_the_results": {"notes": ["The conductivity isn't settled, since the calculation gives its phonons a mean width of 73.6% of their frequencies, counting none as over 100%, which is too wide for the method, whose limit is 8%. That width may be the method's error, since the crystal has stiff bonds, with phonons up to 3460 cm⁻¹, and where such bonds swing, as in a molecular ion, this method can overstate four-phonon scattering. Without four-phonon scattering, whose calculated rates are unsure once they are so high, the mean width would be 6.0%. The fitted force constants give no imaginary phonon.", "The mesh of phonons is too coarse for it. The solution itself came to 0.85 W/(m K), as a mean over directions. That and the figures below may be far off, and count as no values. In our tests, crystals that were too anharmonic mostly came out at 0.4 to 0.9 times their measured conductivities, but CuI at 4 times. The force constants were fitted to the forces in 40 randomly displaced supercells, with Born charges found by perturbation theory with r²SCAN.", "By direction, the solution came to 0.98 W/(m K) in the plane of a and b, and 0.58 along c. These values by direction aren't settled, since the mesh of phonons is too coarse for them.", "The heat capacity is 2.18 MJ/(m³ K). In displacements as large as classical thermal motion's, the cubic forces are 19% of the harmonic ones. The strongest bonds set that figure, which says little of a loosely held atom. Over all the modes, most of which carry little heat, the phonons' widths are on average 73.6% of their frequencies, and would be 6.0% without four-phonon scattering. Four-phonon collisions make 61% of the scattering of those that carry the heat.", "Half of the heat is carried by phonons below 39 cm⁻¹, and nine tenths below 274, in a spectrum that reaches 3460 and whose widest gap runs from 865 to 3373. Half is carried by free paths of over 5.5 nm, in modes that hold 0.08% of the heat capacity. Half is carried by phonons that are faster than 2.6 km/s, and half by those that live longer than 6.4 ps. These medians follow whichever modes still carry the heat, so more scattering can raise them.", "By frequency, in steps of 50 cm⁻¹ from zero, the shares of the heat are 55, 15, 8, 5, 4, 5, 2 and 1%, with 5% above 400. By branch, counted from the lowest at each wavevector, the first 6 carry 2, 55, 8, 2, 4 and 0%, and the other 102 together 29%.", "These are the 8 modes with the largest shares of the heat on this mesh of 117 wavevectors, each with its number of equivalent wavevectors, its frequency, speed and lifetime, and their joint share: branch 2 at q = (1/3, 0, 0), ×6, 40 cm⁻¹, 2.6 km/s, 7.4 ps, 52.3%; branch 3 at q = (0, 0, 1/13), ×2, 56 cm⁻¹, 7.8 km/s, 0.62 ps, 7.3%; branch 7 at q = (1/3, 0, 0), ×6, 103 cm⁻¹, 3.1 km/s, 0.89 ps, 4.4%; branch 5 at q = (1/3, 0, 0), ×6, 77 cm⁻¹, 1.4 km/s, 3.1 ps, 3.1%; branch 4 at q = (1/3, 0, 1/13), ×12, 80 cm⁻¹, 4.8 km/s, 0.04 ps, 1.3%; branch 2 at q = (1/3, 0, 2/13), ×12, 61 cm⁻¹, 3.0 km/s, 0.10 ps, 1.1%; branch 2 at q = (1/3, 0, 1/13), ×12, 48 cm⁻¹, 3.7 km/s, 0.04 ps, 0.9%; branch 25 at q = (1/3, 0, 2/13), ×12, 273 cm⁻¹, 3.5 km/s, 0.07 ps, 0.8%. The modes nearest Γ also stand for the longer waves that the mesh misses, so their shares, and those of the lowest frequencies, depend on the mesh. The four-phonon rates are sampled at random, so the lifetime and share of a mode that is scattered mostly that way can be far off.", "It would be 158% higher without four-phonon scattering, the same with one isotope of each element, and 1% higher by relaxation times. The rise without four-phonon scattering is more than those collisions' share suggests, partly since it rests on modes with little other scattering, which are sampled coarsely. Tunnelling between modes gives 88% of it, or 0.74 W/(m K), which is left out of the shares of the heat above. Our own correction for the longest sound waves, which phono3py's mesh samples poorly, gives 3% of the conductivity. In grains of 100 nm, whose walls scatter every phonon, it is 0.84 W/(m K), or 99% as much. That includes 0.74 W/(m K) of tunnelling, which was calculated again with the walls' scattering added to the modes' widths. Of the heat in those grains, tunnelling aside, half is carried below 53 cm⁻¹ and nine tenths below 282, and the lowest three branches carry 60%. Tunnelling isn't calculated again for the mean values without four-phonon scattering and with one isotope of each element, but is held at 0.74 W/(m K).", "By the fitted force constants, the lowest optical mode at Γ is 83 cm⁻¹, moving the atoms mostly along c, with 61% of its kinetic energy on Mg (32% on Mg1 and 29% on Mg2) and 30% on N (18% on N2 and 11% on N1); and the lowest mode of the waves that double the cell, at M, is 46 cm⁻¹, moving the atoms mostly along c, with 62% of its kinetic energy on Mg (31% on Mg2 and 30% on Mg1) and 33% on N (18% on N2 and 15% on N1). A mode can be low because its atoms are heavy, so these shares needn't show which atom is held most loosely.", "At 300 K its phonons are strongly damped. Heat then also shifts their frequencies, which is left out, and can change the value by a third or more. The widths and the four-phonon share may be too high, and the conductivity too low, since the crystal has stiff bonds, with phonons up to 3460 cm⁻¹, and where such bonds swing, as in a molecular ion, this method can overstate four-phonon scattering. Hydrogen's zero-point motion is large, and its effect on the force constants is left out. In our test, r²SCAN gave LiH 1.5 times its measured conductivity, and NaH 3 times a pressed pellet's.", "A separate calculation of its harmonic spectrum, by frozen waves, found no imaginary mode at its own wavevectors.", "The remaining notes are on the crystal's structure and ground state.", "The crystal lies 6 meV per atom above another structure of this formula, one from our own calculations in space group Pnma."]}, "run_times": {"this_property": ["Drawing of randomly displaced supercells: 4 s on 4 vCPUs (AMD EPYC).", "r²SCAN single point, 44 runs: from 7 s (144 atoms, 1 k-point) to 46 s (180 atoms, 2×2×2 k-mesh) on 16 vCPUs, summing to 11 min.", "r²SCAN DFPT permittivity and Born charges with their ground state (36 atoms, 72 k-points, further k-points of its own for the field's response): 27 s on 16 vCPUs (AMD EPYC).", "phono3py and FourPhonon, phonon Boltzmann transport with three-phonon scattering and randomly sampled four-phonon processes, after a fit of force constants to given forces (36 atoms, 117 three-phonon q-points): 5.1 min on 16 vCPUs (Intel Xeon).", "Together these used 4.3 vCPU-hours."]}}